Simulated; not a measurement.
{"formula": "K3Zn2IrO6", "space_group": "C2/m", "property": "relaxed structure and formation energy", "method": {"name": "r²SCAN", "program": "our DFT code", "known_error": "On oxides and halides in our tests, it missed measured formation enthalpies by 0.07 eV per atom and volumes by 1% on average. Its competing phases and elements may have used any of our builds. Put on one zero, their energies agreed within 0.13 meV per atom in nine of ten, but about one magnetic run in fifty ended in another state."}, "notes": ["The values with spin–orbit coupling rest on a further run, with no atom moved and the spins started along c. All the others leave it out. In our tests on six compounds, our DFT code and VASP differed by 0.01 eV per atom on average in the coupling's effect on the formation energy.", "The hull is built from a list of measured and predicted phases of these elements, in the same method. Most of those were relaxed by a learned potential and then loosely by DFT, which in a few left the potential's cell as it was.", "In our tests the cohesive energies of 22 transition metals missed by 0.4 eV per atom on average, and a compound carries its elements' errors in proportion.", "A label such as K1 counts that element's sites, in the structure's order.", "The formation energy is relative to bcc K, hcp Zn, fcc Ir and O₂ molecules.", "Our list of phases has no other structure of this formula, so none was compared.", "Its two gaps alone don't show whether spin–orbit coupling has inverted the bands.", "Without a U, r²SCAN can turn an insulating oxide or halide with moments into a metal.", "The magnetic orders were compared without spin–orbit coupling, which is strong on Ir, and can change which is lowest.", "r²SCAN can give a metal moments that are too large, or that the real one lacks, and can choose the wrong order."], "caution": "Some of these results are doubtful; see the notes after them.", "structure": {"cell": {"a": 5.486, "b": 9.52, "c": 6.161, "beta": 107.1}, "sites": [["K", "2a", 0, 0, 0], ["K", "4g", 0, 0.3272, 0], ["Zn", "4h", 0, 0.166, 0.5], ["Ir", "2d", 0, 0.5, 0.5], ["O", "4i", 0.2494, 0, 0.6789], ["O", "8j", 0.2148, 0.3449, 0.6746]], "relaxed_in": "r²SCAN", "before_relaxation": {"source": "a guess, made by putting other elements into a structure that a learned potential had relaxed, and scaling its cell", "space_group": "C2/m", "cell": {"a": 5.691, "b": 9.822, "c": 6.05, "beta": 108.63}, "sites": [["K", "2a", 0, 0, 0], ["K", "4g", 0, 0.3286, 0], ["Zn", "4h", 0, 0.1664, 0.5], ["Ir", "2d", 0, 0.5, 0.5], ["O", "4i", 0.2778, 0, 0.6842], ["O", "8j", 0.2047, 0.3567, 0.6843]]}}, "values": {"formation_energy_eV_per_atom": -1.398, "energy_above_hull_meV_per_atom": 74, "cohesive_energy_eV_per_atom": 3.87, "band_gap_eV": 0.0, "states_at_fermi_level_per_eV_per_atom": 0.11, "unenhanced_sommerfeld_coefficient_mJ_per_K2_per_mol_of_atoms": 0.26, "density_g_per_cm3": 5.79, "volume_Å3_per_atom": 12.81, "magnetic_order": "antiferromagnetic", "kind_of_order_is_decided_in_this_method": false, "net_moment_μB_per_formula_unit": 0.0, "formation_energy_with_spin_orbit_eV_per_atom": -1.409, "band_gap_with_spin_orbit_eV": 0.08, "dimensions_of_bonding": 3, "is_polar": false, "nearest_neighbours_Å": {"Ir–O": 1.99, "Zn–O": 2.15, "K–O": 2.61}, "neighbours": {"K1": "6 O (4 at 2.61 and 2 at 2.72 Å)", "K2": "6 O (2 at 2.61, 2 at 2.63 and 2 at 2.70 Å)", "Zn": "6 O (2 at 2.15 and 4 at 2.17 Å) [ZnO₆ octahedron, angles 76 to 99°]", "Ir": "6 O (4 at 1.99 and 2 at 2.00 Å) [IrO₆ octahedron, angles 85 to 95°]", "O1": "1 Ir at 2.00 Å, 2 Zn at 2.17 Å and 3 K (2 at 2.63 and 1 at 2.72 Å)", "O2": "1 Ir at 1.99 Å, 2 Zn at 2.15 and 2.17 Å and 3 K (2 at 2.61 and 1 at 2.70 Å)"}, "shortest_distances_of_other_pairs_Å": {"K–K": 3.11, "Zn–Zn": 3.16, "Zn–Ir": 3.17, "K–Zn": 3.44, "K–Ir": 3.47}, "lowest_mixture_of_other_formulas": [{"formula": "K3IrO4", "space_group": "I4/mmm", "share_of_atoms": 0.667, "formation_energy_eV_per_atom": -1.39, "structure_is_from": "Alexandria"}, {"formula": "ZnO", "space_group": "P6_3mc", "share_of_atoms": 0.333, "formation_energy_eV_per_atom": -1.636, "structure_is_from": "the Materials Project"}], "energy_above_that_mixture_meV_per_atom": 74}, "notes_on_the_results": {"notes": ["DFT reaches this structure both by itself and after a learned potential has taken the relaxation's first steps. No distortion of lower symmetry was looked for, except any that an order of spins or orbitals brings, so the crystal may be unstable against one.", "The states at the Fermi level are averaged over about 0.1 eV. Its bands overlap so little that this average may be what gives it most of them, so they and the Sommerfeld coefficient are only rough.", "Through its 6 O, Zn shares edges with 3 Zn and 3 Ir. Through its 6 O, Ir shares edges with 6 Zn. That count leaves out K.", "The magnetic order is undecided, since the lowest states are too close to rank with confidence.", "It has no gap, as the valence and conduction bands overlap, by at least 0.06 eV.", "By the formula's charges, its Ir has four 5d electrons, and in an octahedron spin–orbit coupling usually leaves such an ion with no moment (J = 0). So the real crystal may well have no moments on Ir, and no order of them. In our tests K₂OsBr₆ and Ba₂YIrO₆ kept their moments even with the coupling, though both are really non-magnetic (Warzanowski et al., doi:10.1103/PhysRevB.108.125120, 2023; and Hammerath et al., arXiv:1707.06027, 2017)."]}, "run_times": {"relaxation_and_ground_state": ["The learned potential PET-MAD, first guess at the structure, which DFT may not use (12 atoms): 14 s on 4 vCPUs (Intel Xeon).", "Our DFT code, r²SCAN single point, 5 runs (12 atoms): from 12 s (120 k-points, light settings) to 25 s (144 k-points, spin-polarised, light settings) on 4 vCPUs (Intel Xeon), summing to 1.7 min.", "Our DFT code, r²SCAN single point, 12 runs (spin-polarised): from 12 s (12 atoms, 180 k-points, light settings) to 2.0 min (24 atoms, 360 k-points) on 16 vCPUs (Intel Xeon), summing to 6.5 min.", "Our DFT code, r²SCAN relaxation, 3 runs (spin-polarised): from 12 s (12 atoms, 100 k-points, 6 steps) to 87 s (24 atoms, 140 k-points, 9 steps) on 16 vCPUs (Intel Xeon), summing to 1.9 min.", "Our DFT code, r²SCAN single point with band energies, 2 runs (24 atoms, 360 k-points, spin-polarised): 78 s (bands at 64 k-points) and 2.9 min (bands at 222 k-points) on 16 vCPUs (Intel Xeon).", "Our DFT code, r²SCAN single point with density of states (24 atoms, 75 k-points, 600-point k-mesh for the density of states, spin-polarised): 77 s on 16 vCPUs (Intel Xeon).", "Our DFT code, r²SCAN+SOC single point with density of states (24 atoms, 75 k-points, 600-point k-mesh for the density of states): 17 min on 16 vCPUs (Intel Xeon).", "Our DFT code, r²SCAN+SOC single point with band energies, 2 runs (24 atoms, 75 k-points): 51 s (bands at 12 k-points) and 83 s (with a search for the band edges over many further k-points) on 16 vCPUs (Intel Xeon).", "Together these used 8.9 vCPU-hours."]}}